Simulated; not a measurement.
{"formula": "YbCl2", "space_group": "Pbca", "property": "cell", "units": {"volume": "Å³ per atom", "a": "Å", "b": "Å", "c": "Å"}, "notes": ["A calculated cell leaves out zero-point and thermal expansion, unless its method names them.", "The starting structure is a calculated one from the Materials Project, with 24 atoms in the primitive cell.", "A method without structure_from relaxed the crystal itself. Its time sums all of its runs on this crystal, with any search of magnetic orders. A method with structure_from starts from that ground state, whose runs its time leaves out, and so does one with relaxed_again_from, which then relaxes the crystal by its own method. Runs on elements and free atoms, which many crystals share, are mostly left out too. Machines differ, so like runs' times can differ severalfold. K-points are counted before symmetry."], "calculated": {"learned potentials": [{"method": "MACE-MPA-0 (a learned potential that was trained on PBE), at its own relaxed structure and not DFT's", "program": "UPET 0.3.1; MACE 0.3.16; ASE 3.30", "calculation": "a look by learned potentials", "values": {"volume": 24.32}, "vCPU_hours": 0.39, "longest_run": "The learned potentials MACE-MPA-0, PET-OMat and PET-OMATPES, relaxation in each (50 atoms): 69 s on 4 vCPUs (Intel Xeon)", "time_is_shared_with": ["PET-OMATPES", "PET-OMat"]}, {"method": "PET-OMat (a learned potential that was trained on PBE), at its own relaxed structure and not DFT's", "program": "UPET 0.3.1; MACE 0.3.16; ASE 3.30", "calculation": "a look by learned potentials", "values": {"volume": 22.6}, "vCPU_hours": 0.39, "longest_run": "The learned potentials MACE-MPA-0, PET-OMat and PET-OMATPES, relaxation in each (50 atoms): 69 s on 4 vCPUs (Intel Xeon)", "time_is_shared_with": ["PET-OMATPES", "MACE-MPA-0"]}, {"method": "PET-OMATPES (a learned potential that was trained on r²SCAN), at its own relaxed structure and not DFT's", "program": "UPET 0.3.1; MACE 0.3.16; ASE 3.30", "calculation": "a look by learned potentials", "values": {"volume": 24.44}, "vCPU_hours": 0.39, "longest_run": "The learned potentials MACE-MPA-0, PET-OMat and PET-OMATPES, relaxation in each (50 atoms): 69 s on 4 vCPUs (Intel Xeon)", "time_is_shared_with": ["PET-OMat", "MACE-MPA-0"]}], "the local density approximation": [{"method": "LDA", "program": "our DFT code", "values": {"volume": 22.51, "a": 6.438, "b": 12.496, "c": 6.716}, "vCPU_hours": 0.58, "longest_run": "Our DFT code, LDA relaxation (24 atoms, 18 k-points, 5 steps): 54 s on 4 vCPUs (AMD EPYC)"}], "GGAs": [{"method": "AM05", "program": "VASP 6.6.1", "values": {"volume": 24.84, "a": 6.646, "b": 13.069, "c": 6.863}}, {"method": "BLYP", "program": "our DFT code", "values": {"volume": 27.45, "a": 6.881, "b": 13.555, "c": 7.063}, "vCPU_hours": 0.67, "longest_run": "Our DFT code, BLYP single point (24 atoms, 18 k-points, spin-polarised): 82 s on 4 vCPUs (Intel Xeon)"}, {"method": "PBE", "program": "VASP 6.6.1", "values": {"volume": 25.76, "a": 6.732, "b": 13.221, "c": 6.946}}, {"method": "PBE", "program": "our DFT code", "values": {"volume": 25.86, "a": 6.741, "b": 13.243, "c": 6.953}, "vCPU_hours": 0.65, "longest_run": "Our DFT code, PBE single point (24 atoms, 18 k-points, spin-polarised): 93 s on 4 vCPUs (Intel Xeon)"}, {"method": "PBEsol", "program": "our DFT code", "notes": ["PBEsol puts Yb's filled 4f levels too high, which narrows the gap of a compound of divalent Yb or closes it, and its volume can be 10% too small."], "values": {"volume": 23.9, "a": 6.565, "b": 12.821, "c": 6.815}, "vCPU_hours": 0.4, "longest_run": "Our DFT code, PBEsol single point (24 atoms, 18 k-points, spin-polarised): 55 s on 4 vCPUs (AMD EPYC)"}, {"method": "PBEsol", "program": "VASP 6.6.1", "values": {"volume": 23.83, "a": 6.558, "b": 12.802, "c": 6.813}}, {"method": "revPBE", "program": "our DFT code", "values": {"volume": 27.36, "a": 6.869, "b": 13.532, "c": 7.065}, "vCPU_hours": 0.55, "longest_run": "Our DFT code, revPBE relaxation (24 atoms, 18 k-points, 4 steps): 64 s on 4 vCPUs (AMD EPYC)"}, {"method": "RPBE", "program": "our DFT code", "values": {"volume": 27.87, "a": 6.912, "b": 13.623, "c": 7.104}, "vCPU_hours": 0.7, "longest_run": "Our DFT code, RPBE relaxation (24 atoms, 18 k-points, 4 steps): 67 s on 4 vCPUs (AMD EPYC)"}], "GGAs with dispersion forces": [{"method": "BEEF-vdW", "program": "VASP 6.6.1", "values": {"volume": 27.0, "a": 6.84, "b": 13.432, "c": 7.054}}, {"method": "optB86b-vdW", "program": "VASP 6.6.1", "values": {"volume": 24.34, "a": 6.604, "b": 12.831, "c": 6.894}}, {"method": "optB88-vdW", "program": "VASP 6.6.1", "values": {"volume": 24.73, "a": 6.639, "b": 12.929, "c": 6.915}}, {"method": "PBE+D3", "program": "our DFT code", "values": {"volume": 24.49, "a": 6.616, "b": 12.897, "c": 6.889}, "vCPU_hours": 0.47, "longest_run": "Our DFT code, PBE+D3 single point (24 atoms, 18 k-points, spin-polarised): 91 s on 4 vCPUs (Intel Xeon)"}, {"method": "rev-vdW-DF2", "program": "VASP 6.6.1", "values": {"volume": 24.41, "a": 6.611, "b": 12.873, "c": 6.884}}, {"method": "revPBE+D3", "program": "our DFT code", "values": {"volume": 24.49, "a": 6.617, "b": 12.842, "c": 6.919}, "vCPU_hours": 0.72, "longest_run": "Our DFT code, revPBE+D3 relaxation (24 atoms, 36 k-points, 7 steps): 75 s on 16 vCPUs (Intel Xeon)"}, {"method": "rVV10", "program": "VASP 6.6.1", "values": {"volume": 24.94, "a": 6.659, "b": 12.982, "c": 6.925}}, {"method": "vdW-DF-cx", "program": "VASP 6.6.1", "values": {"volume": 24.02, "a": 6.571, "b": 12.773, "c": 6.869}}, {"method": "vdW-DF2", "program": "VASP 6.6.1", "values": {"volume": 27.02, "a": 6.847, "b": 13.407, "c": 7.064}}, {"method": "vdW-DF3-opt2", "program": "VASP 6.6.1", "values": {"volume": 24.39, "a": 6.61, "b": 12.868, "c": 6.882}}], "meta-GGAs": [{"method": "LAK", "program": "VASP 6.6.1", "values": {"volume": 25.3, "a": 6.711, "b": 13.101, "c": 6.906}}, {"method": "MS2", "program": "VASP 6.6.1", "values": {"volume": 24.52, "a": 6.627, "b": 12.96, "c": 6.853}}, {"method": "revTPSS", "program": "VASP 6.6.1", "values": {"volume": 24.65, "a": 6.626, "b": 12.931, "c": 6.906}}, {"method": "r²SCAN", "program": "our DFT code", "values": {"volume": 24.83, "a": 6.647, "b": 13.002, "c": 6.896}, "vCPU_hours": 0.68, "longest_run": "Our DFT code, r²SCAN single point (24 atoms, 18 k-points, spin-polarised): 1.7 min on 4 vCPUs (AMD EPYC)"}, {"method": "r²SCAN", "program": "VASP 6.6.1", "values": {"volume": 24.64, "a": 6.631, "b": 12.954, "c": 6.883}}, {"method": "r²SCAN+D3", "program": "our DFT code", "values": {"volume": 24.28, "a": 6.597, "b": 12.859, "c": 6.868}, "vCPU_hours": 0.74, "longest_run": "Our DFT code, r²SCAN+D3 single point (24 atoms, 18 k-points, spin-polarised): 1.7 min on 4 vCPUs (AMD EPYC)"}, {"method": "r²SCAN+D4", "program": "our DFT code", "values": {"volume": 24.49, "a": 6.617, "b": 12.914, "c": 6.878}, "vCPU_hours": 0.71, "longest_run": "Our DFT code, r²SCAN+D4 single point (24 atoms, 18 k-points, spin-polarised): 1.7 min on 4 vCPUs (AMD EPYC)"}, {"method": "r²SCAN+rVV10", "program": "our DFT code", "values": {"volume": 24.15, "a": 6.585, "b": 12.816, "c": 6.867}, "vCPU_hours": 1.4, "longest_run": "Our DFT code, r²SCAN+rVV10 relaxation (24 atoms, 18 k-points, 5 steps): 82 s on 16 vCPUs (Intel Xeon)"}, {"method": "r²SCAN-L", "program": "VASP 6.6.1", "values": {"volume": 24.76, "a": 6.647, "b": 12.971, "c": 6.891}}, {"method": "SCAN", "program": "VASP 6.6.1", "values": {"volume": 24.82, "a": 6.635, "b": 13.084, "c": 6.861}}], "hybrid functionals": [{"method": "B3LYP", "program": "our DFT code", "values": {"volume": 27.22, "a": 6.858, "b": 13.518, "c": 7.046}, "vCPU_hours": 5.0, "longest_run": "Our DFT code, B3LYP relaxation (24 atoms, 8 k-points, 6 steps): 6.7 min on 16 vCPUs (AMD EPYC)"}, {"method": "HSE06", "program": "our DFT code", "values": {"volume": 26.14, "a": 6.761, "b": 13.308, "c": 6.973}, "vCPU_hours": 7.0, "longest_run": "Our DFT code, HSE06 relaxation (24 atoms, 8 k-points, 6 steps): 14 min on 16 vCPUs (Intel Xeon)"}, {"method": "HSE06+D3", "program": "our DFT code", "values": {"volume": 24.6, "a": 6.619, "b": 12.921, "c": 6.904}, "vCPU_hours": 4.7, "longest_run": "Our DFT code, HSE06+D3 relaxation (24 atoms, 8 k-points, 4 steps): 5.8 min on 16 vCPUs (AMD EPYC)"}, {"method": "HSEsol", "program": "our DFT code", "values": {"volume": 24.79, "a": 6.64, "b": 13.021, "c": 6.88}, "vCPU_hours": 4.3, "longest_run": "Our DFT code, HSEsol single point with band energies (24 atoms, 24 k-points, bands at 2 k-points): 4.7 min on 32 vCPUs (AMD EPYC)"}, {"method": "PBE0", "program": "our DFT code", "values": {"volume": 26.08, "a": 6.754, "b": 13.295, "c": 6.97}, "vCPU_hours": 4.5, "longest_run": "Our DFT code, PBE0 relaxation (24 atoms, 8 k-points, 6 steps): 9.5 min on 16 vCPUs (Intel Xeon)"}, {"method": "r²SCAN0", "program": "our DFT code", "values": {"volume": 25.46, "a": 6.698, "b": 13.138, "c": 6.944}, "vCPU_hours": 4.0, "longest_run": "Our DFT code, r²SCAN0 relaxation (24 atoms, 8 k-points, 4 steps): 6.9 min on 16 vCPUs (AMD EPYC)"}, {"method": "r²SCANh", "program": "our DFT code", "values": {"volume": 25.14, "a": 6.672, "b": 13.069, "c": 6.919}, "vCPU_hours": 2.8, "longest_run": "Our DFT code, r²SCANh relaxation (24 atoms, 8 k-points, 4 steps): 3.6 min on 16 vCPUs (AMD EPYC)"}]}, "without_a_value": [{"methods": ["r²SCAN in ABINIT"]}, {"methods": ["OFR2 in VASP"], "why": "Our set-up doesn't run it."}]}